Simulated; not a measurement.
{"material": "CuPd(110) on B-ended TiB₂(0001) (aluminium diboride structure)", "family": "metal films on borides", "design": {"metal": "CuPd(110)", "substrate": "TiB2(0001):B"}, "interface": "CuPd(110) on B-ended TiB₂(0001) (aluminium diboride structure)", "metal_structure": "caesium chloride", "model": "A clean film on a clean face, at 0 K. It is strained to a common cell with at least six of its atoms to a layer, and never to a smaller one or a multiple of that, even where the two lattices match, so it usually meets the face at many different sites. The work of adhesion is the work to part them, or twice the metal's surface energy if that is less. The contact angle follows from it by the Young–Dupré equation.", "method": "r²SCAN+rVV10 with PAW at 450 eV, in the DFT code. The learned potential PET-MAD searched for the face's reconstruction and the film's placing, and DFT relaxed the lowest that it found, with the ceramic's lower half held and the film's outer layers rigid. There is no dipole correction. Each material's crystal and surface energy, and an insulator's band edges, were calculated once beforehand, and aren't among this design's timed runs.", "check_against_measurements": {"summary": "The work of adhesion was compared with published wetting, mostly read at second hand (Samsonov 1973, Passerone 2006 and 2007, and others). Nearly all is of liquid drops, whose works were divided by 0.78, the median ratio of the liquids' measured tensions to the calculated surface energies. On 18 pairs, changes were 1.21 J/m² off, against 1.36 for predicting none. All 18 were calculated to wet fully, though 13 were measured at over 90°, perhaps on oxidised faces. Each value is then twice the metal's surface energy, whatever the substrate. With one disputed pair, Cu on TiB₂, the method is no better than predicting no change. The height is unchecked. Those pairs are all on TiB₂, ZrB₂ and HfB₂, so the other borides are unchecked, as are films of Sb, Bi and compounds.", "properties": {"work of adhesion": {"bar": "missed, with an error in a change of 1.21 J/m² where at most 0.45 was allowed, and 55% of signs right where 80% were needed", "least_change_taken_as_resolved": "1.3 J/m²"}}}, "known_limit": "The work to part is the strained film's, while the metal's surface energy is the unstrained one. The contact angle, the cap on the work of adhesion and any interface energy therefore mix the two, and may be biased where the strain changes the film's area by over 5%, as it does in this cell. The size of that bias wasn't calculated.", "warnings": ["The film is perfectly ordered, and none of its elements is let gather at a face. Its contact angle is only formal."], "work_of_adhesion_J_per_m2": 3.9, "work_to_part_J_per_m2": 4.22, "work_to_part_before_sides_relax_J_per_m2": 4.43, "work_to_part_by_PET_MAD_J_per_m2": 3.32, "given_back_as_sides_relax_J_per_m2": {"film": 0.15, "ceramic": 0.06}, "contact_angle_degrees": 0, "metal_surface_energy_J_per_m2": 1.95, "ceramic_surface_energy_mean_of_both_faces_J_per_m2": 4.68, "first_layer_above_highest_ceramic_atom_angstrom": 1.85, "first_layer_to_nearest_ceramic_atom": {"Cu–Ti": {"least_angstrom": 3.08, "mean_angstrom": 3.58, "film_atoms": 6, "film_atoms_near_the_least": 2, "near_means_within_angstrom": 0.35}, "Cu–B": {"least_angstrom": 2.08, "mean_angstrom": 2.14, "film_atoms": 6, "film_atoms_near_the_least": 6, "near_means_within_angstrom": 0.35}, "Pd–Ti": {"least_angstrom": 3.16, "mean_angstrom": 3.63, "film_atoms": 6, "film_atoms_near_the_least": 2, "near_means_within_angstrom": 0.35}, "Pd–B": {"least_angstrom": 2.12, "mean_angstrom": 2.2, "film_atoms": 6, "film_atoms_near_the_least": 6, "near_means_within_angstrom": 0.35}}, "in_the_top_angstrom_of_a_cell_of_the_bare_face": "2 B", "area_angstrom2": 79.1, "film_principal_strains": [0.0401, 0.0191], "angle_as_laid_between_film_shortest_in_plane_bond_and_face_shortest_repeat_degrees": 19.1, "k_mesh": [5, 2, 1], "crystals": ["CuPd is indexed in Pm-3m, with a = 2.966 Å, as DFT relaxed it. It started from the Crystallography Open Database's entry 9008813, which PET-MAD relaxed first."], "structure_relaxed_by_PET_MAD": {"cell_angstrom": [[0.0, 5.235, 0.0], [-15.113, 0.0, 0.0], [0.0, 0.0, 27.105]], "elements": ["Ti", "Ti", "Ti", "Ti", "Ti", "Ti", "Ti", "Ti", "Ti", "Ti", "B", "B", "B", "B", "B", "B", "B", "B", "B", "B", "B", "B", "B", "B", "B", "B", "B", "B", "B", "B", "Ti", "Ti", "Ti", "Ti", "Ti", "Ti", "Ti", "Ti", "Ti", "Ti", "B", "B", "B", "B", "B", "B", "B", "B", "B", "B", "B", "B", "B", "B", "B", "B", "B", "B", "B", "B", "Ti", "Ti", "Ti", "Ti", "Ti", "Ti", "Ti", "Ti", "Ti", "Ti", "B", "B", "B", "B", "B", "B", "B", "B", "B", "B", "B", "B", "B", "B", "B", "B", "B", "B", "B", "B", "Pd", "Pd", "Pd", "Pd", "Pd", "Pd", "Cu", "Cu", "Cu", "Cu", "Cu", "Cu", "Pd", "Pd", "Pd", "Pd", "Pd", "Pd", "Cu", "Cu", "Cu", "Cu", "Cu", "Cu", "Pd", "Pd", "Pd", "Pd", "Pd", "Pd", "Cu", "Cu", "Cu", "Cu", "Cu", "Cu", "Pd", "Pd", "Pd", "Pd", "Pd", "Pd", "Cu", "Cu", "Cu", "Cu", "Cu", "Cu"], "positions_angstrom": [[-12.09, 0.0, 5.5], [-13.601, 2.618, 5.5], [-9.067, 0.0, 5.5], [-10.579, 2.618, 5.5], [-6.045, 0.0, 5.5], [-7.556, 2.618, 5.5], [-3.022, 0.0, 5.5], [-4.534, 2.618, 5.5], [-15.112, 0.0, 5.5], [-1.511, 2.618, 5.5], [-12.09, 1.745, 7.03], [-13.601, 4.363, 7.03], [-9.068, 1.745, 7.03], [-10.579, 4.363, 7.03], [-6.045, 1.745, 7.03], [-7.556, 4.363, 7.03], [-3.022, 1.745, 7.03], [-4.534, 4.363, 7.03], [0.0, 1.745, 7.03], [-1.511, 4.363, 7.03], [-10.579, 0.873, 7.03], [-12.09, 3.49, 7.03], [-7.556, 0.873, 7.03], [-9.068, 3.49, 7.03], [-4.534, 0.873, 7.03], [-6.045, 3.49, 7.03], [-1.511, 0.873, 7.03], [-3.022, 3.49, 7.03], [-13.601, 0.873, 7.03], [0.0, 3.49, 7.03], [-12.09, 0.0, 8.648], [-13.601, 2.618, 8.648], [-9.068, 0.0, 8.648], [-10.579, 2.618, 8.648], [-6.045, 0.0, 8.648], [-7.556, 2.618, 8.648], [-3.022, 0.0, 8.648], [-4.534, 2.618, 8.648], [0.0, 0.0, 8.648], [-1.511, 2.618, 8.648], [-12.09, 1.741, 10.261], [-13.6, 4.363, 10.262], [-9.065, 1.745, 10.258], [-10.58, 4.362, 10.259], [-6.043, 1.748, 10.261], [-7.554, 4.364, 10.26], [-3.024, 1.747, 10.252], [-4.534, 4.362, 10.256], [0.003, 1.742, 10.259], [-1.508, 4.362, 10.255], [-10.58, 0.872, 10.26], [-12.09, 3.49, 10.26], [-7.555, 0.876, 10.258], [-9.065, 3.49, 10.26], [-4.534, 0.876, 10.258], [-6.043, 3.491, 10.257], [-1.509, 0.872, 10.252], [-3.024, 3.491, 10.256], [-13.599, 0.87, 10.257], [0.003, 3.491, 10.253], [-12.086, -0.006, 11.916], [-13.601, 2.615, 11.883], [-9.064, 0.0, 11.878], [-10.58, 2.615, 11.879], [-6.039, 0.004, 11.883], [-7.556, 2.626, 11.902], [-3.026, 0.01, 11.863], [-4.529, 2.62, 11.909], [-0.002, 0.001, 11.901], [-1.506, 2.61, 11.863], [-12.086, 1.745, 13.436], [-13.632, 4.342, 13.461], [-9.066, 1.744, 13.396], [-10.561, 4.344, 13.445], [-6.054, 1.745, 13.474], [-7.553, 4.397, 13.463], [-3.009, 1.743, 13.423], [-4.51, 4.37, 13.407], [-0.007, 1.76, 13.467], [-1.521, 4.359, 13.401], [-10.558, 0.872, 13.44], [-12.093, 3.461, 13.45], [-7.562, 0.882, 13.405], [-9.064, 3.487, 13.46], [-4.528, 0.868, 13.446], [-6.024, 3.515, 13.423], [-1.512, 0.863, 13.43], [-2.999, 3.496, 13.442], [-13.611, 0.881, 13.434], [-0.027, 3.49, 13.369], [-12.172, 5.148, 15.087], [-24.825, 6.702, 15.484], [-14.802, 3.023, 15.445], [-19.731, 5.13, 15.482], [-17.274, 6.661, 15.489], [-22.352, 2.994, 15.232], [-14.828, 5.614, 15.154], [-12.2, 7.76, 15.432], [-17.272, 4.048, 15.405], [-22.329, 5.614, 15.41], [-19.681, 7.783, 14.952], [-24.832, 4.083, 15.43], [-13.529, 6.673, 17.391], [-10.934, 3.161, 17.5], [-15.94, 4.952, 17.419], [-21.004, 6.721, 17.377], [-18.621, 3.157, 17.395], [-23.606, 4.947, 17.488], [-13.396, 4.088, 17.34], [-11.057, 5.759, 17.424], [-16.07, 7.592, 17.527], [-21.129, 4.084, 17.385], [-18.471, 5.764, 17.547], [-23.5, 7.573, 17.469], [-12.229, 4.93, 19.508], [-24.823, 6.675, 19.508], [-14.748, 3.185, 19.508], [-19.786, 4.93, 19.508], [-17.267, 6.675, 19.508], [-22.304, 3.185, 19.508], [-14.748, 5.802, 19.508], [-12.229, 7.547, 19.508], [-17.267, 4.057, 19.508], [-22.304, 5.802, 19.508], [-19.786, 7.547, 19.508], [-24.823, 4.057, 19.508], [-13.489, 6.675, 21.605], [-10.97, 3.185, 21.605], [-16.007, 4.93, 21.605], [-21.045, 6.675, 21.605], [-18.526, 3.185, 21.605], [-23.564, 4.93, 21.605], [-13.489, 4.057, 21.605], [-10.97, 5.802, 21.605], [-16.007, 7.547, 21.605], [-21.045, 4.057, 21.605], [-18.526, 5.802, 21.605], [-23.564, 7.547, 21.605]]}, "structure_relaxed_by_DFT": {"cell_angstrom": [[0.0, 5.235, 0.0], [-15.113, 0.0, 0.0], [0.0, 0.0, 27.105]], "elements": ["Ti", "Ti", "Ti", "Ti", "Ti", "Ti", "Ti", "Ti", "Ti", "Ti", "B", "B", "B", "B", "B", "B", "B", "B", "B", "B", "B", "B", "B", "B", "B", "B", "B", "B", "B", "B", "Ti", "Ti", "Ti", "Ti", "Ti", "Ti", "Ti", "Ti", "Ti", "Ti", "B", "B", "B", "B", "B", "B", "B", "B", "B", "B", "B", "B", "B", "B", "B", "B", "B", "B", "B", "B", "Ti", "Ti", "Ti", "Ti", "Ti", "Ti", "Ti", "Ti", "Ti", "Ti", "B", "B", "B", "B", "B", "B", "B", "B", "B", "B", "B", "B", "B", "B", "B", "B", "B", "B", "B", "B", "Pd", "Pd", "Pd", "Pd", "Pd", "Pd", "Cu", "Cu", "Cu", "Cu", "Cu", "Cu", "Pd", "Pd", "Pd", "Pd", "Pd", "Pd", "Cu", "Cu", "Cu", "Cu", "Cu", "Cu", "Pd", "Pd", "Pd", "Pd", "Pd", "Pd", "Cu", "Cu", "Cu", "Cu", "Cu", "Cu", "Pd", "Pd", "Pd", "Pd", "Pd", "Pd", "Cu", "Cu", "Cu", "Cu", "Cu", "Cu"], "positions_angstrom": [[-12.09, 0.0, 5.5], [-13.601, 2.618, 5.5], [-9.067, 0.0, 5.5], [-10.579, 2.618, 5.5], [-6.045, 0.0, 5.5], [-7.556, 2.618, 5.5], [-3.022, 0.0, 5.5], [-4.534, 2.618, 5.5], [-15.112, 0.0, 5.5], [-1.511, 2.618, 5.5], [-12.09, 1.745, 7.03], [-13.601, 4.363, 7.03], [-9.068, 1.745, 7.03], [-10.579, 4.363, 7.03], [-6.045, 1.745, 7.03], [-7.556, 4.363, 7.03], [-3.022, 1.745, 7.03], [-4.534, 4.363, 7.03], [0.0, 1.745, 7.03], [-1.511, 4.363, 7.03], [-10.579, 0.873, 7.03], [-12.09, 3.49, 7.03], [-7.556, 0.873, 7.03], [-9.068, 3.49, 7.03], [-4.534, 0.873, 7.03], [-6.045, 3.49, 7.03], [-1.511, 0.873, 7.03], [-3.022, 3.49, 7.03], [-13.601, 0.873, 7.03], [0.0, 3.49, 7.03], [-12.09, 0.0, 8.648], [-13.601, 2.618, 8.648], [-9.068, 0.0, 8.648], [-10.579, 2.618, 8.648], [-6.045, 0.0, 8.648], [-7.556, 2.618, 8.648], [-3.022, 0.0, 8.648], [-4.534, 2.618, 8.648], [0.0, 0.0, 8.648], [-1.511, 2.618, 8.648], [-12.091, 1.743, 10.256], [-13.599, 4.362, 10.257], [-9.068, 1.746, 10.258], [-10.58, 4.363, 10.257], [-6.046, 1.747, 10.254], [-7.556, 4.365, 10.255], [-3.022, 1.746, 10.251], [-4.535, 4.364, 10.252], [0.002, 1.744, 10.251], [-1.511, 4.362, 10.252], [-10.58, 0.871, 10.259], [-12.089, 3.489, 10.255], [-7.556, 0.875, 10.257], [-9.068, 3.491, 10.256], [-4.534, 0.873, 10.251], [-6.046, 3.491, 10.255], [-1.513, 0.872, 10.252], [-3.024, 3.491, 10.252], [-13.599, 0.87, 10.254], [0.002, 3.488, 10.252], [-12.094, -0.006, 11.895], [-13.601, 2.611, 11.866], [-9.064, -0.002, 11.864], [-10.586, 2.62, 11.866], [-6.038, 0.007, 11.866], [-7.552, 2.626, 11.884], [-3.032, 0.004, 11.86], [-4.532, 2.619, 11.864], [-0.0, 0.002, 11.86], [-1.509, 2.611, 11.859], [-12.087, 1.743, 13.42], [-13.633, 4.351, 13.443], [-9.073, 1.745, 13.389], [-10.569, 4.354, 13.436], [-6.049, 1.751, 13.443], [-7.548, 4.395, 13.449], [-3.019, 1.74, 13.419], [-4.524, 4.362, 13.402], [-0.0, 1.762, 13.45], [-1.511, 4.365, 13.385], [-10.566, 0.873, 13.424], [-12.099, 3.467, 13.439], [-7.563, 0.882, 13.399], [-9.066, 3.491, 13.439], [-4.538, 0.868, 13.437], [-6.026, 3.507, 13.413], [-1.506, 0.865, 13.428], [-3.013, 3.487, 13.436], [-13.612, 0.873, 13.425], [-0.016, 3.497, 13.362], [-12.169, 5.123, 15.054], [-24.822, 6.674, 15.437], [-14.772, 3.094, 15.413], [-19.716, 5.098, 15.448], [-17.269, 6.703, 15.44], [-22.404, 2.935, 15.168], [-14.833, 5.692, 15.162], [-12.198, 7.735, 15.392], [-17.267, 4.083, 15.357], [-22.296, 5.555, 15.365], [-19.696, 7.758, 14.94], [-24.829, 4.061, 15.388], [-13.512, 6.66, 17.335], [-10.938, 3.168, 17.442], [-15.95, 4.93, 17.376], [-21.015, 6.706, 17.315], [-18.593, 3.179, 17.345], [-23.595, 4.928, 17.43], [-13.395, 4.083, 17.318], [-11.039, 5.766, 17.378], [-16.028, 7.555, 17.467], [-21.126, 4.05, 17.317], [-18.476, 5.793, 17.488], [-23.519, 7.553, 17.422], [-12.229, 4.932, 19.428], [-24.823, 6.678, 19.428], [-14.748, 3.187, 19.428], [-19.785, 4.932, 19.428], [-17.266, 6.678, 19.428], [-22.304, 3.187, 19.428], [-14.748, 5.805, 19.428], [-12.229, 7.55, 19.428], [-17.266, 4.06, 19.428], [-22.304, 5.805, 19.428], [-19.785, 7.55, 19.428], [-24.823, 4.06, 19.428], [-13.488, 6.678, 21.525], [-10.969, 3.187, 21.525], [-16.007, 4.932, 21.525], [-21.044, 6.678, 21.525], [-18.526, 3.187, 21.525], [-23.563, 4.932, 21.525], [-13.488, 4.06, 21.525], [-10.969, 5.805, 21.525], [-16.007, 7.55, 21.525], [-21.044, 4.06, 21.525], [-18.526, 5.805, 21.525], [-23.563, 7.55, 21.525]]}, "work_of_adhesion_is_capped": "The calculated work to part is larger than the metal's own work of cohesion, so the work of adhesion is the latter. The work to part is the interface's, and a margin of under about 0.1 J/m² doesn't settle which would break first.", "run_times": ["search of a film's placings with PET-MAD (138 atoms): 98 s on 16 vCPUs (AMD EPYC).", "r²SCAN+rVV10 relaxation of a slab, 5 runs (48 to 138 atoms): 45 to 875 s each on 16 vCPUs (AMD EPYC, Intel Xeon)."]}